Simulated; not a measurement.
{"material": "Ce(001) on NbB(111) (CrB structure)", "family": "metal films on borides", "design": {"metal": "Ce(001)", "substrate": "NbB(111)"}, "interface": "Ce(001) on NbB(111) (CrB structure)", "metal_structure": "fcc", "model": "A clean film on a clean face, at 0 K. It is strained to a common cell with at least six of its atoms to a layer, and never to a smaller one or a multiple of that, even where the two lattices match, so it usually meets the face at many different sites. The work of adhesion is the work to part them, or twice the metal's surface energy if that is less. The contact angle follows from it by the Young–Dupré equation.", "method": "r²SCAN+rVV10 with PAW at 450 eV, in the DFT code. The learned potential PET-MAD searched for the face's reconstruction and the film's placing, and DFT relaxed the lowest that it found, with the ceramic's lower half held and the film's outer layers rigid. There is no dipole correction. Each material's crystal and surface energy, and an insulator's band edges, were calculated once beforehand, and aren't among this design's timed runs.", "check_against_measurements": {"summary": "The work of adhesion was compared with published wetting, mostly read at second hand (Samsonov 1973, Passerone 2006 and 2007, and others). Nearly all is of liquid drops, whose works were divided by 0.78, the median ratio of the liquids' measured tensions to the calculated surface energies. On 18 pairs, changes were 1.21 J/m² off, against 1.36 for predicting none. All 18 were calculated to wet fully, though 13 were measured at over 90°, perhaps on oxidised faces. Each value is then twice the metal's surface energy, whatever the substrate. With one disputed pair, Cu on TiB₂, the method is no better than predicting no change. The height is unchecked. Those pairs are all on TiB₂, ZrB₂ and HfB₂, so the other borides are unchecked, as are films of Sb, Bi and compounds.", "properties": {"work of adhesion": {"bar": "missed, with an error in a change of 1.21 J/m² where at most 0.45 was allowed, and 55% of signs right where 80% were needed", "least_change_taken_as_resolved": "1.3 J/m²"}}}, "caution": "Some of these results are doubtful; see the notes after them.", "work_of_adhesion_J_per_m2": 2.92, "work_to_part_J_per_m2": 3.14, "work_to_part_before_sides_relax_J_per_m2": 3.81, "work_to_part_by_PET_MAD_J_per_m2": 2.95, "given_back_as_sides_relax_J_per_m2": {"film": 0.59, "ceramic": 0.07}, "contact_angle_degrees": 0, "metal_surface_energy_J_per_m2": 1.46, "ceramic_surface_energy_mean_of_both_faces_J_per_m2": 3.44, "first_layer_above_highest_ceramic_atom_angstrom": 2.25, "first_layer_to_nearest_ceramic_atom": {"Ce–B": {"least_angstrom": 2.66, "mean_angstrom": 2.71, "film_atoms": 8, "film_atoms_near_the_least": 8, "near_means_within_angstrom": 0.35}, "Ce–Nb": {"least_angstrom": 3.09, "mean_angstrom": 3.23, "film_atoms": 8, "film_atoms_near_the_least": 7, "near_means_within_angstrom": 0.35}}, "in_the_top_angstrom_of_a_cell_of_the_bare_face": "2 B and 2 Nb", "area_angstrom2": 82.4, "film_principal_strains": [-0.01, -0.0255], "angle_as_laid_between_film_shortest_in_plane_bond_and_face_shortest_repeat_degrees": 44.4, "k_mesh": [6, 2, 1], "crystals": ["NbB is indexed in Cmcm, with a = 3.293 Å, b = 8.729 Å, c = 3.163 Å, as DFT relaxed it. It started from the Crystallography Open Database's entry 1511254, which PET-MAD relaxed first."], "structure_relaxed_by_PET_MAD": {"cell_angstrom": [[1.162, 4.416, 0.0], [-17.498, 4.416, 0.0], [0.0, 0.0, 27.842]], "elements": ["B", "B", "B", "B", "Nb", "Nb", "Nb", "Nb", "Nb", "Nb", "Nb", "Nb", "B", "B", "B", "B", "B", "B", "B", "B", "Nb", "Nb", "Nb", "Nb", "Nb", "Nb", "Nb", "Nb", "B", "B", "B", "B", "B", "B", "B", "B", "Nb", "Nb", "Nb", "Nb", "Nb", "Nb", "Nb", "Nb", "B", "B", "B", "B", "B", "B", "B", "B", "Nb", "Nb", "Nb", "Nb", "Nb", "Nb", "Nb", "Nb", "B", "B", "B", "B", "Ce", "Ce", "Ce", "Ce", "Ce", "Ce", "Ce", "Ce", "Ce", "Ce", "Ce", "Ce", "Ce", "Ce", "Ce", "Ce", "Ce", "Ce", "Ce", "Ce", "Ce", "Ce", "Ce", "Ce", "Ce", "Ce", "Ce", "Ce", "Ce", "Ce", "Ce", "Ce"], "positions_angstrom": [[-3.428, 3.938, 5.5], [-8.093, 3.938, 5.5], [-12.758, 3.938, 5.5], [-16.26, 8.353, 5.5], [0.008, 1.892, 5.596], [-4.657, 1.892, 5.596], [-8.16, 6.308, 5.596], [-12.825, 6.308, 5.596], [-1.134, 4.568, 6.088], [-5.799, 4.568, 6.088], [-10.464, 4.568, 6.088], [-15.129, 4.568, 6.088], [-2.438, 2.542, 6.096], [-7.103, 2.542, 6.096], [-10.606, 6.957, 6.096], [-15.271, 6.957, 6.096], [-3.408, 1.652, 7.583], [-6.91, 6.068, 7.583], [-11.575, 6.068, 7.583], [-16.24, 6.068, 7.583], [-3.527, 4.048, 7.799], [-8.192, 4.048, 7.799], [-12.857, 4.048, 7.799], [-16.36, 8.464, 7.799], [-1.152, 2.288, 8.24], [-5.818, 2.288, 8.24], [-9.32, 6.704, 8.24], [-13.985, 6.704, 8.24], [-1.281, 4.683, 8.431], [-5.946, 4.683, 8.431], [-10.611, 4.683, 8.431], [-15.276, 4.683, 8.431], [-2.231, 3.773, 9.832], [-6.901, 3.778, 9.843], [-11.557, 3.787, 9.84], [-15.059, 8.208, 9.822], [-3.518, 1.753, 10.026], [-7.03, 6.176, 10.036], [-11.683, 6.186, 10.031], [-16.358, 6.188, 10.02], [0.026, 4.411, 10.454], [-4.64, 4.406, 10.442], [-9.302, 4.421, 10.462], [-13.96, 4.434, 10.434], [-1.267, 2.383, 10.658], [-5.948, 2.388, 10.653], [-9.435, 6.817, 10.667], [-14.104, 6.828, 10.638], [-2.23, 1.464, 12.095], [-5.726, 5.896, 12.062], [-10.382, 5.928, 12.087], [-15.052, 5.953, 12.039], [-2.372, 3.83, 12.194], [-7.008, 3.866, 12.259], [-11.679, 3.895, 12.231], [-15.166, 8.326, 12.206], [-0.028, 2.152, 12.686], [-4.657, 2.059, 12.612], [-8.156, 6.525, 12.658], [-12.817, 6.549, 12.611], [-0.053, 4.531, 12.777], [-4.735, 4.501, 12.749], [-9.393, 4.551, 12.799], [-14.059, 4.585, 12.738], [-8.462, 4.081, 15.333], [-5.762, 5.943, 14.816], [-13.417, 4.081, 15.212], [-10.459, 6.161, 14.84], [-17.421, 4.455, 15.197], [-15.227, 6.158, 14.748], [-21.785, 8.052, 15.227], [-18.844, 9.809, 14.903], [-7.779, 6.472, 17.301], [-5.901, 3.754, 17.516], [-12.228, 7.213, 17.612], [-10.529, 4.743, 17.346], [-16.386, 8.611, 17.873], [-14.753, 6.004, 17.408], [-20.635, 9.838, 17.338], [-18.99, 6.929, 17.02], [-8.249, 4.162, 20.032], [-5.481, 5.818, 20.032], [-12.624, 5.266, 20.032], [-9.855, 6.921, 20.032], [-16.998, 6.369, 20.032], [-14.23, 8.025, 20.032], [-21.372, 7.473, 20.032], [-18.604, 9.129, 20.032], [-7.668, 6.369, 22.342], [-6.062, 3.61, 22.342], [-12.043, 7.473, 22.342], [-10.437, 4.714, 22.342], [-16.417, 8.577, 22.342], [-14.811, 5.817, 22.342], [-20.791, 9.681, 22.342], [-19.185, 6.921, 22.342]]}, "structure_relaxed_by_DFT": {"cell_angstrom": [[1.162, 4.416, 0.0], [-17.498, 4.416, 0.0], [0.0, 0.0, 27.842]], "elements": ["B", "B", "B", "B", "Nb", "Nb", "Nb", "Nb", "Nb", "Nb", "Nb", "Nb", "B", "B", "B", "B", "B", "B", "B", "B", "Nb", "Nb", "Nb", "Nb", "Nb", "Nb", "Nb", "Nb", "B", "B", "B", "B", "B", "B", "B", "B", "Nb", "Nb", "Nb", "Nb", "Nb", "Nb", "Nb", "Nb", "B", "B", "B", "B", "B", "B", "B", "B", "Nb", "Nb", "Nb", "Nb", "Nb", "Nb", "Nb", "Nb", "B", "B", "B", "B", "Ce", "Ce", "Ce", "Ce", "Ce", "Ce", "Ce", "Ce", "Ce", "Ce", "Ce", "Ce", "Ce", "Ce", "Ce", "Ce", "Ce", "Ce", "Ce", "Ce", "Ce", "Ce", "Ce", "Ce", "Ce", "Ce", "Ce", "Ce", "Ce", "Ce", "Ce", "Ce"], "positions_angstrom": [[-3.428, 3.938, 5.5], [-8.093, 3.938, 5.5], [-12.758, 3.938, 5.5], [-16.26, 8.353, 5.5], [0.008, 1.892, 5.596], [-4.657, 1.892, 5.596], [-8.16, 6.308, 5.596], [-12.825, 6.308, 5.596], [-1.134, 4.568, 6.088], [-5.799, 4.568, 6.088], [-10.464, 4.568, 6.088], [-15.129, 4.568, 6.088], [-2.438, 2.542, 6.096], [-7.103, 2.542, 6.096], [-10.606, 6.957, 6.096], [-15.271, 6.957, 6.096], [-3.408, 1.652, 7.583], [-6.91, 6.068, 7.583], [-11.575, 6.068, 7.583], [-16.24, 6.068, 7.583], [-3.527, 4.048, 7.799], [-8.192, 4.048, 7.799], [-12.857, 4.048, 7.799], [-16.36, 8.464, 7.799], [-1.152, 2.288, 8.24], [-5.818, 2.288, 8.24], [-9.32, 6.704, 8.24], [-13.985, 6.704, 8.24], [-1.281, 4.683, 8.431], [-5.946, 4.683, 8.431], [-10.611, 4.683, 8.431], [-15.276, 4.683, 8.431], [-2.234, 3.784, 9.822], [-6.898, 3.79, 9.832], [-11.554, 3.797, 9.819], [-15.061, 8.211, 9.818], [-3.527, 1.761, 10.011], [-7.024, 6.183, 10.019], [-11.687, 6.191, 10.01], [-16.358, 6.187, 10.01], [0.012, 4.429, 10.436], [-4.652, 4.429, 10.442], [-9.308, 4.443, 10.439], [-13.974, 4.438, 10.426], [-1.276, 2.406, 10.638], [-5.941, 2.412, 10.651], [-9.435, 6.839, 10.644], [-14.107, 6.835, 10.63], [-2.23, 1.492, 12.059], [-5.725, 5.922, 12.071], [-10.38, 5.946, 12.04], [-15.053, 5.945, 12.038], [-2.367, 3.866, 12.214], [-7.011, 3.892, 12.254], [-11.676, 3.912, 12.221], [-15.165, 8.316, 12.213], [-0.009, 2.158, 12.631], [-4.648, 2.118, 12.613], [-8.135, 6.566, 12.608], [-12.817, 6.567, 12.603], [-0.072, 4.552, 12.737], [-4.741, 4.551, 12.769], [-9.41, 4.586, 12.767], [-14.064, 4.59, 12.724], [-8.667, 4.274, 15.359], [-5.879, 6.018, 14.811], [-13.395, 3.97, 15.23], [-10.492, 6.296, 14.705], [-17.58, 4.386, 15.182], [-15.35, 5.945, 14.76], [-21.817, 8.205, 15.355], [-18.872, 10.081, 14.773], [-7.981, 6.794, 17.647], [-6.331, 3.99, 17.726], [-12.472, 7.859, 17.853], [-10.777, 5.038, 17.543], [-16.692, 8.947, 17.844], [-14.896, 6.407, 17.589], [-21.068, 10.121, 17.72], [-19.108, 7.374, 17.465], [-8.539, 4.561, 20.102], [-5.771, 6.217, 20.102], [-12.913, 5.665, 20.102], [-10.145, 7.321, 20.102], [-17.288, 6.769, 20.102], [-14.519, 8.425, 20.102], [-21.662, 7.873, 20.102], [-18.894, 9.529, 20.102], [-7.958, 6.769, 22.412], [-6.352, 4.009, 22.412], [-12.332, 7.873, 22.412], [-10.726, 5.113, 22.412], [-16.707, 8.977, 22.412], [-15.101, 6.217, 22.412], [-21.081, 10.08, 22.412], [-19.475, 7.321, 22.412]]}, "work_of_adhesion_is_capped": "The calculated work to part is larger than the metal's own work of cohesion, so the work of adhesion is the latter. The work to part is the interface's, and a margin of under about 0.1 J/m² doesn't settle which would break first.", "notes_on_the_results": {"warnings": ["The first layer's atoms have moved sideways against one another by 1.1 Å in rms, so that layer has turned or rearranged under the rest of the film, and the results are for that structure. In PET-MAD this placing takes 2.95 J/m² to part, against a median of 2.95 for all 16.", "Relaxed from where they part, the two sides would give 3.44 J/m². The work to part is less, since a side lies lower when it's relaxed as it was first made."]}, "run_times": ["search of a film's placings with PET-MAD (96 atoms): 81 s on 16 vCPUs (AMD EPYC).", "r²SCAN+rVV10 relaxation of a slab, 10 runs (32 to 96 atoms): 514 to 6,581 s each on 16 vCPUs (Intel Xeon).", "r²SCAN+rVV10 relaxation of a slab, 2 runs (64 atoms): 72 to 284 s each on 16 vCPUs (Intel Xeon)."]}